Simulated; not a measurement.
{"formula": "Ti2TeS6", "space_group": "C2/m", "property": "orbital make-up of the electronic states", "method": {"name": "r²SCAN+rVV10, with Löwdin's projections of the states", "program": "our DFT code", "known_error": "In our tests on 61 crystals, our DFT code and VASP agreed within 0.05 eV on a centre and 1 point on a share nine times in ten, but another choice of orbitals often changes a share by 10 to 60% of itself, and typically moves a centre by 0.1 eV, or by 0.3 for an early metal's d and 0.7 for a metal's p."}, "notes": ["Our DFT code projects the states on free atoms' orbitals, made orthogonal by Löwdin's method, and our own script averages over energy, so counts and shares are approximate.", "A shell's centre is the mean energy of the middle 80% of its filled states, over all its element's atoms, and its marks are the means around their 10% and 90% points. Its count includes its share of the bonds, so a formally empty shell has one too.", "Energies are from the valence-band top, and states are counted down to −17 eV. A shell may have gaps between its marks, so its centre is a mean and needn't be a level. Weight in a distant band can pull a mark far out, and the centre too.", "The shares of the highest filled and the lowest empty state are means over any states that are degenerate with them. Those within 0.3 eV can differ, since a flatter band nearby can outweigh that state.", "The rest of the states lies in shells that aren't named, such as most elements' outer s, or in no orbital, as between the atoms. Most metals' empty p shells aren't projected on, so their neighbours' counts and shares take in part of that weight.", "These states are calculated without spin–orbit coupling, which would split Te 5p."], "caution": "The crystal's structure or ground state is in some doubt; see the notes after the results.", "values": {"filled_shells": {"Ti 3d": {"electrons_per_atom": 2.6, "centre_eV": -3.26, "lower_mark_eV": null, "upper_mark_eV": -1.3}, "Te 5s": {"electrons_per_atom": 1.9, "centre_eV": -11.79, "lower_mark_eV": -15.9, "upper_mark_eV": -2.1}, "Te 5p": {"electrons_per_atom": 3.0, "centre_eV": null, "lower_mark_eV": null, "upper_mark_eV": -3.6}, "S 3p": {"electrons_per_atom": 4.5, "centre_eV": -3.06, "lower_mark_eV": -5.3, "upper_mark_eV": -1.3}}, "shares_within_0.3_eV_of_the_valence_band_top_percent": {"S 3p": 66, "Ti 3d": 18, "Te 5s": 12, "Te 5p": 1, "the rest": 3}, "shares_within_0.3_eV_of_the_conduction_band_bottom_percent": {"Ti 3d": 80, "S 3p": 12, "Te 5p": 3, "the rest": 5}, "shares_of_the_highest_filled_state_percent": {"S 3p": 74, "Te 5s": 14, "Ti 3d": 8, "the rest": 4}, "shares_of_the_lowest_empty_state_percent": {"Ti 3d": 82, "S 3p": 11, "Te 5p": 1, "the rest": 6}}, "structure": {"cell": {"a": 15.708, "b": 3.529, "c": 7.232, "beta": 103.86}, "sites": [["Ti", "4i", 0.3272, 0, 0.6569], ["Te", "2a", 0, 0, 0], ["S", "4i", 0.1703, 0, 0.1054], ["S", "4i", 0.1707, 0, 0.576], ["S", "4i", 0.489, 0, 0.7302]], "relaxed_in": "r²SCAN+rVV10", "starting_structure": "a calculated one from the Alexandria database"}, "ground_state": {"method": "r²SCAN+rVV10", "program": "our DFT code", "energy_above_hull_meV_per_atom": 64, "magnetic_order": "none"}, "notes_on_the_results": {"notes": ["Part of Te 5p lies far down, among the s bands, which pull its lower mark down to −13.4 eV, and can pull its centre too, which comes out at −6.40 eV, so neither is given as a value.", "Part of Ti 3d lies far down, among the s bands, which pull its lower mark down to −8.2 eV, so that isn't given as a value.", "The remaining notes are on the crystal's structure and ground state.", "In r²SCAN+rVV10, a gap as narrow as this crystal's is often half the real one, or less."]}, "run_times": {"this_property": ["Our DFT code, r²SCAN+rVV10 single point with density of states (9 atoms, 324 k-points, 2,048-point k-mesh for the density of states): 50 s on 16 vCPUs (AMD EPYC)."]}}